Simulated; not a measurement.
{"formula": "K2PrI5", "space_group": "Pnma", "property": "dielectric response", "method": {"name": "r²SCAN perturbation theory for the field, and r²SCAN+rVV10 finite displacements for the vibrations, at 0 K", "program": "our DFT code", "known_error": "In our tests against measurements, in r²SCAN, electronic permittivities of main-group and closed-shell compounds were typically 4% too high (65 crystals), and static ones under 20 were 4% off (85, mostly measured at room temperature), but no tested crystal had 4f in the core without being an oxide."}, "notes": ["The indices and the reflectance, at normal incidence, hold well below the gap and above the vibrations, and the polarisability is by Clausius and Mossotti's relation. A single permittivity is a mean over directions, and the single index and the reflectance follow from the mean electronic permittivity. The principal indices are listed lowest first, and the birefringence is their spread.", "Tensors have x along a and y in the plane of a and b, and a Born tensor is that of the atom at its site's listed position, with a row for each direction of the field. An element's sites are numbered in the structure's order.", "The listed frequencies are harmonic, at Γ and transverse, with each degenerate set given once. Stability away from Γ wasn't calculated.", "The values leave out spin–orbit coupling.", "The remaining notes are on the crystal's structure and ground state.", "Pr is calculated as trivalent, with its 4f electrons held in the core, so their moment and levels are left out. Its PAW file is pslibrary's, regenerated with an added f projector that was set by agreement with VASP.", "The gap in r²SCAN+rVV10 is usually too narrow, but the 4f levels that are left out, above all Pr's and Tb's, can really lie inside a wide gap, and make the real one narrower still.", "With spin–orbit coupling a gap in r²SCAN+rVV10 is usually too narrow, so it needn't be nearer the real one than the gap without.", "The ground state's values with spin–orbit coupling are our DFT code's without it, plus the changes that VASP finds in r²SCAN, since our DFT code can't add it with our PAW files that hold 4f electrons in the core."], "caution": "The crystal's structure or ground state is in some doubt; see the notes after the results.", "values": {"static_permittivity": 7.72, "electronic_permittivity": 3.94, "ionic_permittivity": 3.78, "refractive_index": 1.98, "principal_refractive_indices": [1.957, 1.98, 2.015], "birefringence": 0.058, "reflectance_below_the_gap": 0.109, "electronic_polarisability_Å3_per_formula_unit": 37.2, "static_permittivity_tensor": [[7.83, 0, 0], [0, 7.76, 0], [0, 0, 7.57]], "electronic_permittivity_tensor": [[3.83, 0, 0], [0, 4.06, 0], [0, 0, 3.92]], "born_charges_e": [{"site": "K", "mean": 1.25, "tensor": [[1.29, 0.04, -0.09], [-0.01, 1.22, -0.03], [0.01, -0.12, 1.25]]}, {"site": "Pr", "mean": 3.7, "tensor": [[3.41, 0, -0.23], [0, 4.2, 0], [-0.3, 0, 3.49]]}, {"site": "I1", "mean": -1.22, "tensor": [[-0.97, 0, -0.05], [0, -1.01, 0], [-0.06, 0, -1.7]]}, {"site": "I2", "mean": -1.25, "tensor": [[-1.47, 0, 0.48], [0, -1.0, 0], [0.43, 0, -1.29]]}, {"site": "I3", "mean": -1.23, "tensor": [[-1.81, 0, -0.21], [0, -0.94, 0], [-0.36, 0, -0.94]]}, {"site": "I4", "mean": -1.25, "tensor": [[-0.87, -0.04, -0.24], [-0.07, -1.85, 0.26], [-0.26, 0.21, -1.03]]}], "infrared_active_frequencies_cm-1": [26, 31, 34, 42, 46, 48, 54, 55, 57, 63, 65, 65, 66, 76, 80, 81, 85, 88, 88, 89, 90, 91, 94, 100, 102, 111, 114, 116, 117, 123, 123, 127, 130, 140, 146], "permittivity_that_each_adds": [0.07, 0.03, 0.0, 0.18, 0.08, 0.09, 0.01, 0.01, 0.0, 0.01, 0.0, 0.05, 0.03, 0.0, 0.05, 0.46, 0.11, 0.02, 0.15, 0.02, 0.04, 0.15, 0.18, 0.04, 0.2, 0.0, 0.55, 0.28, 0.03, 0.18, 0.37, 0.15, 0.22, 0.01, 0.0], "other_optical_frequencies_cm-1": [25, 28, 28, 34, 37, 38, 40, 43, 44, 49, 51, 52, 52, 53, 53, 58, 58, 59, 59, 60, 62, 64, 65, 68, 70, 70, 73, 74, 77, 80, 81, 83, 84, 87, 90, 91, 91, 91, 93, 96, 98, 102, 104, 104, 106, 106, 108, 111, 115, 119, 121, 122, 124, 125, 128, 136, 137, 139], "highest_polar_longitudinal_frequency_cm-1": 156}, "structure": {"cell": {"a": 14.179, "b": 9.82, "c": 9.051}, "sites": [["K", "8d", 0.1727, 0.0048, 0.0622], ["Pr", "4c", 0.0067, 0.25, 0.5834], ["I", "4c", 0.0048, 0.25, 0.941], ["I", "4c", 0.1863, 0.25, 0.3701], ["I", "4c", 0.2876, 0.25, 0.8373], ["I", "8d", 0.0776, 0.5471, 0.6736]], "relaxed_in": "r²SCAN+rVV10", "starting_structure": "a calculated one from the Materials Project"}, "ground_state": {"method": "r²SCAN+rVV10", "program": "our DFT code", "energy_above_hull_meV_per_atom": 0, "magnetic_order_without_4f_moments": "none"}, "notes_on_the_results": {"notes": ["Of the 3.78 that the ions add to the mean permittivity, 0.55 comes from the vibration at 114 cm⁻¹ (kinetic energy 75% K and 20% I), 0.46 from that at 81 cm⁻¹ (55% K and 45% I) and 0.37 from that at 123 cm⁻¹ (51% Pr and 44% I). The lowest vibration that adds 0.1 or more is at 42 cm⁻¹ (87% I), and adds 0.18. The polar vibrations' mean frequency, weighted by what each adds and taken over inverse squares, is 84 cm⁻¹. That leaves out those under 42 cm⁻¹, which together add only 0.10.", "The lowest optical vibration's kinetic energy is 81% I and 19% K, and the highest one's 62% Pr and 33% I.", "The structure's symmetry forbids piezoelectricity.", "The remaining notes are on the crystal's structure and ground state.", "The ground state's band edges weren't searched for again with spin–orbit coupling, so its gap with that may be too wide."]}, "run_times": {"this_property": ["Our DFT code, r²SCAN+rVV10 finite-difference Γ-point phonons with their ground state (32 atoms, 8 k-points): 25 min on 16 vCPUs (AMD EPYC).", "Our DFT code, r²SCAN DFPT permittivity and Born charges with their ground state (32 atoms, 8 k-points, 48-point k-mesh for the field's response in a reduced basis): 20 min on 16 vCPUs (Intel Xeon).", "Together these used 12 vCPU-hours."]}}